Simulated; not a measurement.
{"formula": "PtSn5Se4", "space_group": "I4/mmm", "property": "orbital make-up of the electronic states", "method": {"name": "r²SCAN+rVV10, with Löwdin's projections of the states", "program": "our DFT code", "known_error": "In our tests on 61 crystals, our DFT code and VASP agreed within 0.05 eV on a centre and 1 point on a share nine times in ten, but another choice of orbitals often changes a share by 10 to 60% of itself, and typically moves a centre by 0.1 eV, or by 0.3 for an early metal's d and 0.7 for a metal's p."}, "notes": ["Our DFT code projects the states on free atoms' orbitals, made orthogonal by Löwdin's method, and our own script averages over energy, so counts and shares are approximate.", "A shell's centre is the mean energy of the middle 80% of its filled states, over all its element's atoms, and its marks are the means around their 10% and 90% points. Its count includes its share of the bonds, so a formally empty shell has one too.", "Energies are from the Fermi level, and states are counted down to −12 eV, or −17 for Sn 5s, Sn 5p and Se 4p. A shell may have gaps between its marks, so its centre is a mean and needn't be a level. Weight in a distant band can pull a mark far out, and the centre too.", "Densities of states are of both spins, and are converged to about 5%, except beside narrow peaks and in dips. Those at the Fermi level are averaged over about 0.1 eV, so beside a steep edge they take in its tail.", "The rest of the states lies in shells that aren't named, such as most elements' outer s, or in no orbital, as between the atoms. Most metals' empty p shells aren't projected on, so their neighbours' counts and shares take in part of that weight.", "These states are calculated without spin–orbit coupling, which would split Pt 5d, Se 4p and Sn 5p."], "structure": {"cell": {"a": 4.101, "c": 29.501}, "sites": [["Pt", "2a", 0, 0, 0], ["Sn", "2b", 0, 0, 0.5], ["Sn", "4e", 0, 0, 0.0904], ["Sn", "4e", 0, 0, 0.2995], ["Se", "4e", 0, 0, 0.1981], ["Se", "4e", 0, 0, 0.3975]], "relaxed_in": "r²SCAN+rVV10", "starting_structure": "a calculated one from the Alexandria database"}, "values": {"filled_shells": {"Pt 5d": {"electrons_per_atom": 9.1, "centre_eV": -3.16, "lower_mark_eV": -4.7, "upper_mark_eV": -2.0}, "Sn 5s": {"electrons_per_atom": 1.8, "centre_eV": -6.48, "lower_mark_eV": -9.5, "upper_mark_eV": -1.1}, "Sn 5p": {"electrons_per_atom": 1.9, "centre_eV": null, "lower_mark_eV": null, "upper_mark_eV": -1.1}, "Se 4p": {"electrons_per_atom": 4.5, "centre_eV": -3.69, "lower_mark_eV": -7.2, "upper_mark_eV": -1.4}}, "states_at_the_fermi_level_per_eV_per_atom": 0.24, "mean_states_per_eV_per_atom_in_ranges_from_the_fermi_level": {"−1.5 to 0 eV": 0.36, "−0.3 to 0 eV": 0.29, "0 to 0.3 eV": 0.25, "0 to 1.5 eV": 0.32}, "shares_at_the_fermi_level_percent": {"Sn 5p": 36, "Se 4p": 27, "Sn 5s": 21, "Pt 5d": 9, "the rest": 8}, "states_at_the_fermi_level_per_eV_per_atom_of_its_element": {"Pt 5d": 0.21, "Sn 5s": 0.1, "Sn 5p": 0.18, "Se 4p": 0.16}}, "ground_state": {"method": "r²SCAN+rVV10", "program": "our DFT code", "energy_above_hull_meV_per_atom": 107, "magnetic_order": "none"}, "notes_on_the_results": {"notes": ["Part of Sn 5p lies far down, among the s bands, which pull its lower mark down to −11.8 eV, and can pull its centre too, which comes out at −4.29 eV, so neither is given as a value.", "Within 1.5 eV of the Fermi level the density of states, per eV and atom and averaged over about 0.1 eV, is highest (0.53) at −1.40 eV. Within 1.5 eV of the Fermi level it is lowest (0.24) at +0.05 eV."]}, "run_times": {"this_property": ["Our DFT code, r²SCAN+rVV10 single point with density of states (10 atoms, 9×9×9 k-mesh, 16×16×16 k-mesh for the density of states): 53 s on 16 vCPUs (AMD EPYC)."]}}